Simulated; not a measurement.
{"formula": "SrTi4O8", "space_group": "P-1", "property": "effective masses", "method": {"name": "r²SCAN+U without spin–orbit coupling or phonons, as the bare bands' conductivity masses, averaged over each edge's carriers at 300 K", "program": "The DFT code and BoltzTraP2 26.3.1"}, "notes": ["A carrier's mass is the harmonic mean over directions.", "The distance to the next band is the least at one k-point, among the states within 0.1 eV of the edge.", "The moments are held in their order, which a real crystal may have lost at 300 K. Another order, even of nearly the same energy, can halve or double a heavy mass.", "Values are capped at 50 mₑ. A heavier mass is only rough, and the interpolation's noise can make it far too light.", "These masses can depend strongly on the U, and with the same U two codes differed by a quarter in one of our tests. Real carriers in such a crystal may hop as small polarons, which are left out.", "Coordinates of k are in the reciprocal axes of the conventional cell.", "The remaining notes are on the crystal's structure and ground state.", "r²SCAN+U can choose the wrong magnetic order, or give one to a crystal that really has none.", "A U can give moments to a compound with one d electron that really has none, as it does the metal SrVO₃, and VO₂, whose ions really pair.", "With a U, an order of the d orbitals can distort a crystal far more than it really does."], "caution": "Some of these results are doubtful; see the notes after them.", "values": {"electron_mass_mₑ": 2.4, "electron_masses_by_direction_mₑ": {"along b": 0.95, "at 19° from the normal to the ab plane": 7.4, "at 21° from the normal to the bc plane": 12}, "electron_density_of_states_mass_mₑ": 3.6, "effective_density_of_conduction_states_at_300_K_per_cm3": 1.7e+20, "conduction_bottom_at": "Γ", "distance_to_the_next_conduction_band_of_its_spin_eV": 0.04, "hole_mass_mₑ": 8.2, "hole_masses_by_direction_mₑ": {"at 26° from the normal to the bc plane": 2.9, "at 27° from b": 44, "at 4° from the normal to the ab plane": "over 50"}, "hole_density_of_states_mass_mₑ": 15, "effective_density_of_valence_states_at_300_K_per_cm3": 1.5e+21, "valence_top_at": "zone-boundary point k = (0.5, 0, −0.5)", "distance_to_the_next_valence_band_of_its_spin_eV": "over 3"}, "structure": {"cell": {"a": 6.006, "b": 6.022, "c": 6.625, "alpha": 63.21, "beta": 78.73, "gamma": 60.62}, "sites": [["Sr", "1a", 0, 0, 0], ["Ti", "2i", 0.0101, 0.7191, 0.553], ["Ti", "2i", 0.4984, 0.2485, 0.5053], ["O", "2i", 0.155, 0.3245, 0.6807], ["O", "2i", 0.1575, 0.8432, 0.6777], ["O", "2i", 0.3058, 0.6842, 0.342], ["O", "2i", 0.319, 0.1868, 0.328]], "relaxed_in": "r²SCAN+U (U = 1.4 eV on Ti)", "starting_structure": "a calculated one from the Alexandria database"}, "ground_state": {"method": "r²SCAN+U", "program": "dft", "energy_above_hull_meV_per_atom": 78, "magnetic_order": "antiferromagnetic"}, "notes_on_the_results": {"notes": ["Holes, whose edge lies at the zone-boundary point k = (0.5, 0, −0.5): 2.93 mₑ at 26° from the normal to the bc plane, 44.1 at 27° from b and 570 at 4° from the normal to the ab plane, with a harmonic mean of 8.20. Their density-of-states mass, with all bands and valleys, is 15.5 mₑ. At the edge's own wavevector, the next band of its spin lies 3.08 eV lower. Among the states within 0.1 eV of the edge, that vertical distance falls to about 3.05 eV.", "The gap of these bands, 0.85 eV, is well under HSE06's, 1.59, but HSE06 can overstate the gaps of such compounds, so either may be the nearer.", "The remaining notes are on the crystal's structure and ground state.", "The crystal's relaxation began in space group C2/m with 13 atoms in the primitive cell, and didn't keep that symmetry.", "Against the structure on which the magnetic orders were first compared, the lowest one's relaxation shifts atoms by up to 0.07 Å."], "on_the_method": {"known_error": "We have no test on magnets or on bands as narrow as its holes', whose masses depend strongly on the functional and the U, and whose real carriers often hop as small polarons."}}, "run_times": {"this_property": ["r²SCAN+U single point with band energies, 6 runs (13 atoms, 6×6×6 k-mesh, spin-polarised): from 27 s (bands at 1 k-point) to 70 s (bands at 320 k-points) on 16 vCPUs, summing to 4.7 min.", "BoltzTraP2, band interpolation and Boltzmann transport (13 atoms, 6 bands, 478 irreducible k-points): 12 s on 4 vCPUs (AMD EPYC).", "Together these used 76 vCPU-minutes."]}}